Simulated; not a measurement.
{"formula": "Sr2ZrVO6", "space_group": "P2_1/c", "property": "orbital make-up of the electronic states", "method": {"name": "r²SCAN+U (U = 1 eV on V), with Löwdin's projections of the states", "program": "our DFT code", "known_error": "In our tests on eleven compounds of Cr to Ni, VASP's U, which acts on other orbitals than our DFT code's, gave the d states 1 to 9 points more of the valence edge, in one made the lowest empty state another band's, and moved the d states' centre up by up to 0.4 eV and the anion's p down by up to 0.6 in the five where those were compared, while another choice of orbitals often changes a share by 10 to 60% of itself."}, "notes": ["Our DFT code projects the states on free atoms' orbitals, made orthogonal by Löwdin's method, and our own script averages over energy, so counts and shares are approximate.", "A shell's centre is the mean energy of the middle 80% of its filled states, over all its element's atoms, and its marks are the means around their 10% and 90% points. Its count includes its share of the bonds, so a formally empty shell has one too.", "What a shell has below the lowest energy that is counted, as in the 2s bands of N, O and F, is left out, so its count can be short.", "Energies are from the valence-band top, and states are counted down to −12 eV. A shell may have gaps between its marks, so its centre is a mean and needn't be a level. Weight in a distant band can pull a mark far out, and the centre too.", "The U lowers the filled states of the shell that it acts on and raises the empty ones, so these figures depend on its size.", "The shares of the highest filled and the lowest empty state are means over any states that are degenerate with them. Those within 0.3 eV can differ, since a flatter band nearby can outweigh that state.", "The rest of the states lies in shells that aren't named, such as most elements' outer s, or in no orbital, as between the atoms. Most metals' empty p shells aren't projected on, so their neighbours' counts and shares take in part of that weight.", "The empty d shell of Sr is projected on for the shares, and not for the counts.", "The d shell of Sr is wide enough to take in part of the neighbours' states, so its weight in the filled states can be too high.", "The remaining notes are on the crystal's structure and ground state.", "r²SCAN+U can choose the wrong magnetic order, or give one to a crystal that really has none.", "A U can give moments to a compound with one d electron that really has none, as it does the metal SrVO₃, and VO₂, whose ions really pair."], "caution": "The crystal's structure or ground state is in some doubt; see the notes after the results.", "values": {"filled_shells": {"Zr 4d": {"electrons_per_atom": 1.9, "centre_eV": -4.35, "lower_mark_eV": -5.5, "upper_mark_eV": -2.6}, "V 3d": {"electrons_per_atom": 2.9, "centre_eV": -3.67, "lower_mark_eV": -5.4, "upper_mark_eV": -0.1}, "O 2p": {"electrons_per_atom": 5.1, "centre_eV": -3.38, "lower_mark_eV": -5.2, "upper_mark_eV": -1.8}}, "shares_within_0.3_eV_of_the_valence_band_top_percent": {"V 3d": 66, "O 2p": 27, "Zr 4d": 3, "Sr 4d": 2, "the rest": 2}, "shares_within_0.3_eV_of_the_conduction_band_bottom_percent": {"V 3d": 76, "Zr 4d": 12, "O 2p": 9, "Sr 4d": 2, "the rest": 1}, "shares_of_the_highest_filled_state_percent": {"V 3d": 66, "O 2p": 28, "Sr 4d": 3, "the rest": 3}, "shares_of_the_lowest_empty_state_percent": {"V 3d": 73, "Zr 4d": 18, "O 2p": 6, "Sr 4d": 2, "the rest": 1}, "other_spins_edge_below_the_valence_band_top_eV": 1.4, "other_spins_edge_above_the_conduction_band_bottom_eV": 0.62, "top_and_bottom_have_opposite_spins": false}, "structure": {"cell": {"a": 5.639, "b": 5.61, "c": 9.804, "beta": 125.07}, "sites": [["Sr", "4e", 0.2483, 0.0119, 0.7497], ["Zr", "2a", 0, 0, 0], ["V", "2d", 0.5, 0, 0.5], ["O", "4e", 0.211, 0.2221, 0.4759], ["O", "4e", 0.2631, 0.7429, 0.4775], ["O", "4e", 0.3015, 0.0043, 0.2564]], "relaxed_in": "r²SCAN+U (U = 1 eV on V)", "starting_structure": "a calculated one from the Alexandria database"}, "ground_state": {"method": "r²SCAN+U", "program": "our DFT code", "energy_above_hull_meV_per_atom": 21, "magnetic_order": "ferromagnetic"}, "notes_on_the_results": {"notes": ["The remaining notes are on the crystal's structure and ground state.", "The electrons with a U may settle in several states, and this is the lowest that a search found in this cell."]}, "run_times": {"this_property": ["Our DFT code, r²SCAN+U single point with density of states, 2 runs (20 atoms, 100 k-points, 700-point k-mesh for the density of states, spin-polarised): 83 to 93 s each on 16 vCPUs (AMD EPYC).", "Of these, the runs added for the analysis of the shells (methods run: r²SCAN+U) used 25 vCPU-minutes.", "Of these, the runs added for the analysis of the band edges (methods run: r²SCAN+U) used 22 vCPU-minutes.", "A calculation may also rest on runs that weren't added for it."]}}